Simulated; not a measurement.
{"formula": "SrCaHfTiO6", "space_group": "F-43m", "property": "dielectric response", "method": {"name": "r²SCAN perturbation theory, at 0 K", "program": "dft"}, "notes": ["The indices and the reflectance, at normal incidence, hold well below the gap and above the vibrations, and the polarisability is by Clausius and Mossotti's relation.", "Tensors have x along a and y in the plane of a and b, and a Born tensor is that of the atom at its site's listed position, with a row for each direction of the field.", "The listed frequencies are harmonic, at Γ and transverse, with each degenerate set given once, and a negative one is imaginary. Stability away from Γ wasn't calculated.", "The values leave out spin–orbit coupling.", "The remaining notes are on the crystal's structure and ground state.", "In a wide-gap oxide of Ti, V, Nb, Ta, Mo or W, the gap in r²SCAN is typically 0 to 15% below the measured edge of absorption, by our tests."], "values": {"static_permittivity": null, "electronic_permittivity": 4.73, "ionic_permittivity": null, "refractive_index": 2.17, "principal_refractive_indices": [2.175, 2.175, 2.175], "birefringence": 0.0, "reflectance_below_the_gap": 0.137, "electronic_polarisability_Å3_per_formula_unit": 16.8, "static_permittivity_tensor": null, "electronic_permittivity_tensor": [[4.73, 0, 0], [0, 4.73, 0], [0, 0, 4.73]], "born_charges_e": [{"site": "Sr", "mean": 2.52}, {"site": "Ca", "mean": 2.58}, {"site": "Hf", "mean": 6.22}, {"site": "Ti", "mean": 6.39}, {"site": "O", "mean": -2.95, "tensor": [[-5.08, 0, 0], [0, -1.89, 0.02], [0, 0.02, -1.89]]}], "infrared_active_frequencies_cm-1": [-110, 115, 187, 359, 414, 583], "permittivity_that_each_adds": null, "other_optical_frequencies_cm-1": [-191, 174, 600, 884], "highest_polar_longitudinal_frequency_cm-1": 798}, "structure": {"cell": {"a": 7.976}, "sites": [["Sr", "4a", 0, 0, 0], ["Ca", "4b", 0.5, 0.5, 0.5], ["Hf", "4c", 0.25, 0.25, 0.25], ["Ti", "4d", 0.75, 0.75, 0.75], ["O", "24g", 0.5066, 0.25, 0.25]], "relaxed_in": "r²SCAN", "starting_structure": "a calculated one from the Alexandria database"}, "ground_state": {"method": "r²SCAN", "program": "dft", "energy_above_hull_meV_per_atom": 79, "magnetic_order": "none"}, "notes_on_the_results": {"notes": ["The static permittivity is too unsure to count as a result. A vibration at Γ is imaginary, at 191i cm⁻¹, so in r²SCAN the crystal would distort, unless zero-point motion or heat holds it. The ions' response holds only at a minimum. Moving the atoms along the vibration at 191i cm⁻¹ would lower the space group to I-4, R3 or Cm, or further, depending on how its components are combined. From the electrons and the real vibrations alone, the static permittivity would be 28.4. That leaves out a polar vibration that came out imaginary or at zero, so a real crystal's value may be far higher for a field along that vibration's dipole.", "The lowest optical vibration's kinetic energy is 100% O, and the highest one's 100% O."], "on_the_method": {"known_error": "In our tests against measurements, in r²SCAN, electronic permittivities under 5, in transition metals' compounds, were typically 10% off (4 crystals)."}}, "run_times": {"this_property": ["r²SCAN DFPT Γ-point phonons, permittivity and Born charges with their ground state (10 atoms, 4×4×4 k-mesh, further k-points of its own for the field's response): 56 s on 4 vCPUs (Intel Xeon)."]}}